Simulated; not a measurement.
{"material": "amorphous SiO₂/largely crystalline HfO₂ with an oxide layer of 75% Sc and 25% Ag", "family": "dipole layers between amorphous silica and largely crystalline hafnia", "design": {"dopant": "Sc", "codopant": "Ag", "share": 25}, "added_cations_1e14_per_cm2": {"Ag": 1.81, "Sc": 5.44}, "method": "Learned potentials made this structure. NEP89 quenched the two films, and PET-MAD relaxed them, and then, with every mass set to 25 u, melted the middle of the stack at 5000 K, held it at 3200 K for 4.5 ps, cooled it to 1400 K in 9 ps and then to 100 K, and relaxed it. r²SCAN at 500 eV (PAW, Γ point, dipole correction) then relaxed it for up to 12 steps, towards 0.12 eV/Å. Atoms tagged 0 stayed where the potentials put them, and those tagged 2 moved as one body. The undoped stacks' and crystalline oxides' values were calculated beforehand in the DFT code, with the same PAW files. A threshold shift is the vacuum step of a blank, which is the same stack with a layer of HfO₂, less this stack's.", "check_against_measurements": "This method missed its check: for six elements, differences between mean shifts were 0.32 V off, where 0.25 was allowed and predicting no change gives 0.44. That supports a large change's direction, and not its size. The other quantities are unchecked. No measured shift was compared for Ag. Measured with Sc alone, in other stacks: −0.05 V for a whole film of its oxide, with fixed charge taken out (Adachi et al., ECS Transactions 11(4), 157, 2007).", "limits": "There is no silicon channel, gate metal or fixed charge, and the layer was put at the interface by hand. The potentials have no explicit long-range electrostatics. PET-MAD's energies favour large dipoles more than r²SCAN's do, so it probably exaggerates differences between layers. The slab's free faces can set its gap. The melt's height is fixed by an assumed volume for each oxide, which the added thickness mostly repeats.", "note": "This is one small glass. Its step scatters from glass to glass by 0.6 to 1.2 V, depending on the layer, so only the mean of many is a prediction. A state's shares are as the DFT code divides it among the atoms, and another division would give other shares.", "zero_of_the_shifts": "The blank only adds HfO₂ to HfO₂, which should shift nothing, yet its vacuum step lies 0.26 ± 0.05 V from that of the stack with no layer, for an unknown cause. So the zero of these shifts is unsure by about that much, and those from the blank were mostly more negative than the measured ones.", "threshold_shift_of_all_cells_V": {"mean": -0.388, "standard_error": 0.074, "cells": 125, "mean_from_the_stack_with_no_layer": -0.122}, "r2SCAN": {"vacuum_step_hafnia_less_silica_eV": -0.93, "slab_gap_eV": 3.564, "highest_filled_state_shares": {"Si": 0.01, "O": 0.4, "Hf": 0.02, "Sc": 0.02, "Ag": 0.56}, "lowest_empty_state_shares": {"Si": 0.04, "O": 0.47, "Hf": 0.1, "Sc": 0.17, "Ag": 0.22}, "threshold_shift_V": -0.443, "largest_force_left_eV_per_angstrom": 0.072, "dopants": {"Ag": {"effective_coordination_number": 4.05, "oxygen_bond_angstrom": 2.437, "share_of_its_oxygens_on_Si": 0.7, "share_of_its_oxygens_on_Hf": 0.3}, "Sc": {"effective_coordination_number": 4.94, "oxygen_bond_angstrom": 2.081, "share_of_its_oxygens_on_Si": 0.44, "share_of_its_oxygens_on_Hf": 0.68}}, "Si_O_Si_bridges": 43, "oxygens_on_one_Si": 10, "O_O_bonds": 0}, "structure_from_the_learned_potentials": {"cell_angstrom": [10.5, 10.5, 29.0], "elements": "Si Si Si O Si O Si O O O O Si Si Si Si O O Si O Si Si O O Si O Si O O Si O O Si O Si O Si Si O Si Si Si O O O O O O O O Si O O O O Si O O O O O O O O O O O O O O O O O O Hf Hf O O O O O O O O O Hf O O O O O O O O Hf O O O Hf O Hf O O Hf O Hf Hf Hf O O O Hf O O Hf Hf O O Hf O O Hf Hf O O O Hf Hf O O Hf Hf O Hf O O O O Hf Hf O O Hf O O Sc Sc O Ag O O O Sc O O Sc O O Ag O Sc O Sc", "tags": "101111000111011101011101101001101000010001110000010101001001000001010111211112112111222122212111221211221122222222112222112121111211212112121221111111111111111111", "positions_angstrom": [[4.097, 9.925, 14.326], [4.583, 10.281, 6.415], [4.536, 6.22, 10.825], [9.931, 10.417, 12.252], [0.012, 8.883, 12.174], [8.351, 3.908, 10.359], [7.96, 3.932, 8.801], [3.571, 0.845, 5.657], [2.392, 4.998, 7.919], [1.552, 5.097, 15.959], [5.734, 6.927, 9.934], [8.519, 6.586, 12.287], [2.43, 1.911, 6.174], [3.448, 0.952, 11.812], [4.374, 3.234, 10.638], [3.151, 0.66, 10.224], [4.439, 0.126, 8.018], [1.768, 3.226, 12.067], [9.932, 1.533, 7.673], [9.212, 3.71, 11.71], [8.664, 0.778, 11.712], [7.0, 9.05, 16.018], [4.771, 2.489, 9.196], [2.62, 4.42, 14.876], [5.075, 4.652, 10.862], [3.667, 1.329, 8.82], [3.154, 6.402, 10.004], [2.744, 3.464, 5.746], [8.448, 7.494, 6.972], [9.534, 7.743, 12.877], [0.299, 3.502, 11.472], [3.612, 7.319, 6.702], [1.295, 8.976, 13.109], [7.721, 10.218, 6.234], [0.664, 5.128, 6.053], [2.115, 6.365, 8.751], [6.062, 6.389, 8.441], [8.718, 2.291, 12.34], [2.249, 4.91, 6.294], [8.604, 1.15, 8.527], [9.87, 1.815, 6.07], [2.772, 3.555, 10.817], [0.107, 8.544, 10.585], [8.726, 6.746, 10.638], [9.361, 3.34, 5.732], [0.924, 1.578, 5.605], [7.606, 2.42, 8.342], [9.434, 7.773, 8.25], [8.337, 8.736, 5.931], [9.946, 7.338, 9.715], [4.711, 6.505, 7.58], [4.646, 2.097, 11.797], [7.852, 10.403, 7.846], [7.354, 0.081, 12.36], [9.651, 4.77, 6.476], [9.295, 4.494, 8.048], [0.647, 6.302, 9.412], [6.132, 10.405, 5.888], [3.072, 6.178, 5.646], [8.967, 5.035, 12.615], [4.128, 8.732, 6.116], [7.008, 7.414, 7.666], [8.808, 6.131, 6.141], [6.715, 4.896, 8.43], [2.352, 7.602, 7.712], [4.508, 6.874, 12.26], [8.712, 0.802, 5.49], [3.893, 10.156, 12.674], [2.51, 1.845, 7.801], [8.805, 0.84, 10.094], [7.1, 6.874, 12.973], [1.976, 4.114, 13.401], [8.704, 1.716, 23.436], [8.462, 6.689, 19.266], [8.62, 0.164, 19.428], [4.733, 5.337, 19.821], [2.144, 5.082, 19.627], [8.673, 3.466, 21.482], [4.309, 1.662, 19.841], [6.841, 10.024, 18.754], [1.019, 8.702, 23.51], [9.554, 10.207, 17.568], [3.766, 5.75, 17.544], [6.078, 5.754, 15.792], [4.828, 5.204, 21.966], [8.707, 8.708, 23.446], [8.671, 10.455, 21.49], [6.587, 7.216, 18.355], [5.948, 3.457, 21.67], [3.458, 1.708, 23.448], [8.676, 6.966, 21.481], [9.3, 10.235, 14.994], [0.703, 6.96, 21.681], [3.571, 3.662, 19.36], [9.821, 5.176, 19.713], [7.956, 1.807, 17.898], [3.459, 8.699, 23.436], [7.417, 6.957, 23.063], [2.834, 0.052, 15.119], [10.084, 5.212, 21.968], [4.243, 8.346, 14.78], [9.903, 3.353, 17.572], [7.412, 3.462, 23.062], [3.424, 6.938, 21.488], [9.368, 1.615, 16.418], [3.317, 10.195, 19.368], [10.084, 8.707, 21.979], [3.418, 10.461, 21.492], [3.419, 3.448, 21.483], [3.457, 5.195, 23.442], [10.084, 1.71, 21.975], [1.017, 1.71, 23.505], [1.014, 5.21, 23.5], [7.415, 10.459, 23.07], [3.177, 6.874, 19.317], [0.74, 1.506, 15.692], [0.696, 3.46, 21.684], [2.168, 10.455, 23.08], [6.268, 8.705, 23.494], [0.697, 10.457, 21.696], [5.992, 1.537, 18.552], [2.64, 7.051, 16.18], [6.263, 5.208, 23.492], [4.588, 0.23, 17.73], [8.704, 5.216, 23.433], [8.702, 3.301, 19.306], [5.77, 5.374, 17.665], [4.612, 8.67, 19.792], [2.101, 1.651, 12.445], [2.167, 6.951, 23.073], [5.686, 8.877, 17.574], [9.657, 8.786, 19.792], [4.827, 1.709, 21.972], [7.496, 4.894, 18.768], [6.265, 1.714, 23.495], [9.899, 1.685, 19.87], [3.725, 8.194, 17.494], [4.835, 8.703, 21.97], [0.655, 8.787, 18.223], [5.943, 10.458, 21.686], [2.008, 8.614, 19.737], [2.168, 3.456, 23.071], [5.949, 6.954, 21.672], [5.251, 3.348, 17.993], [0.965, 4.667, 17.959], [7.307, 0.209, 14.414], [1.822, 0.033, 18.05], [5.688, 2.812, 15.376], [7.193, 1.823, 20.103], [2.247, 3.008, 18.027], [1.496, 6.873, 17.953], [5.35, 6.685, 14.096], [9.378, 7.379, 17.666], [3.389, 3.103, 15.421], [8.93, 8.676, 16.183], [5.377, 0.315, 14.696], [0.946, 8.512, 16.059], [6.05, 8.799, 11.779], [3.526, 5.792, 14.716], [2.503, 1.557, 16.563], [7.799, 1.94, 15.236], [0.896, 10.097, 14.682]]}, "structure_after_r2SCAN": {"cell_angstrom": [10.5, 10.5, 29.0], "elements": "Si Si Si O Si O Si O O O O Si Si Si Si O O Si O Si Si O O Si O Si O O Si O O Si O Si O Si Si O Si Si Si O O O O O O O O Si O O O O Si O O O O O O O O O O O O O O O O O O Hf Hf O O O O O O O O O Hf O O O O O O O O Hf O O O Hf O Hf O O Hf O Hf Hf Hf O O O Hf O O Hf Hf O O Hf O O Hf Hf O O O Hf Hf O O Hf Hf O Hf O O O O Hf Hf O O Hf O O Sc Sc O Ag O O O Sc O O Sc O O Ag O Sc O Sc", "tags": "101111000111011101011101101001101000010001110000010101001001000001010111211112112111222122212111221211221122222222112222112121111211212112121221111111111111111111", "positions_angstrom": [[4.049, 10.13, 14.24], [4.583, 10.281, 6.415], [4.534, 6.291, 10.801], [10.028, 10.403, 12.212], [0.104, 8.846, 12.118], [8.28, 3.911, 10.372], [7.96, 3.932, 8.801], [3.571, 0.845, 5.657], [2.392, 4.998, 7.919], [1.517, 5.424, 15.687], [5.746, 6.956, 9.912], [8.559, 6.595, 12.261], [2.43, 1.911, 6.174], [3.395, 1.043, 11.773], [4.348, 3.293, 10.592], [3.109, 0.69, 10.205], [4.439, 0.126, 8.018], [1.73, 3.336, 11.935], [9.932, 1.533, 7.673], [9.202, 3.724, 11.678], [8.748, 0.769, 11.677], [6.995, 9.25, 15.702], [4.771, 2.489, 9.196], [2.585, 4.712, 14.639], [5.031, 4.712, 10.876], [3.667, 1.329, 8.82], [3.144, 6.436, 10.001], [2.744, 3.464, 5.746], [8.448, 7.494, 6.972], [9.603, 7.739, 12.838], [0.267, 3.557, 11.319], [3.612, 7.319, 6.702], [1.388, 8.99, 13.029], [7.721, 10.218, 6.234], [0.664, 5.128, 6.053], [2.115, 6.365, 8.751], [6.062, 6.389, 8.441], [8.807, 2.276, 12.312], [2.249, 4.91, 6.294], [8.604, 1.15, 8.527], [9.87, 1.815, 6.07], [2.738, 3.583, 10.676], [0.15, 8.528, 10.531], [8.754, 6.733, 10.616], [9.361, 3.34, 5.732], [0.924, 1.578, 5.605], [7.606, 2.42, 8.342], [9.434, 7.773, 8.25], [8.337, 8.736, 5.931], [9.964, 7.318, 9.693], [4.711, 6.505, 7.58], [4.585, 2.188, 11.782], [7.852, 10.403, 7.846], [7.402, 0.092, 12.245], [9.651, 4.77, 6.476], [9.295, 4.494, 8.048], [0.645, 6.267, 9.392], [6.132, 10.405, 5.888], [3.072, 6.178, 5.646], [8.982, 5.039, 12.605], [4.128, 8.732, 6.116], [7.008, 7.414, 7.666], [8.808, 6.131, 6.141], [6.715, 4.896, 8.43], [2.352, 7.602, 7.712], [4.542, 7.06, 12.174], [8.712, 0.802, 5.49], [3.86, 10.244, 12.595], [2.51, 1.845, 7.801], [8.885, 0.831, 10.068], [7.139, 6.94, 12.893], [1.934, 4.34, 13.175], [8.67, 2.002, 23.094], [8.423, 6.992, 18.946], [8.547, 0.457, 19.098], [4.678, 5.613, 19.468], [2.124, 5.401, 19.265], [8.639, 3.753, 21.139], [4.27, 1.937, 19.512], [6.782, 10.33, 18.351], [0.985, 8.988, 23.167], [9.508, 10.516, 17.273], [3.835, 6.269, 17.169], [6.113, 5.748, 15.496], [4.794, 5.49, 21.623], [8.673, 8.994, 23.103], [8.637, 10.741, 21.147], [6.538, 7.508, 17.997], [5.914, 3.744, 21.327], [3.424, 1.995, 23.106], [8.642, 7.252, 21.138], [9.239, 10.57, 14.744], [0.669, 7.246, 21.338], [3.507, 3.929, 19.046], [9.796, 5.475, 19.37], [7.905, 2.119, 17.589], [3.425, 8.985, 23.094], [7.383, 7.243, 22.72], [2.739, 0.245, 14.944], [10.049, 5.498, 21.625], [4.271, 8.569, 14.74], [9.844, 3.665, 17.25], [7.378, 3.748, 22.72], [3.39, 7.224, 21.146], [9.32, 1.917, 16.117], [3.268, 10.464, 19.016], [10.05, 8.993, 21.636], [3.384, 10.747, 21.149], [3.385, 3.734, 21.14], [3.423, 5.481, 23.1], [10.05, 1.996, 21.632], [0.983, 1.996, 23.162], [0.98, 5.496, 23.158], [7.381, 10.745, 22.728], [3.126, 7.209, 18.994], [0.694, 1.821, 15.364], [0.662, 3.746, 21.341], [2.134, 10.742, 22.737], [6.234, 8.991, 23.151], [0.663, 10.743, 21.354], [5.935, 1.827, 18.219], [2.571, 7.409, 15.882], [6.228, 5.494, 23.149], [4.531, 0.546, 17.397], [8.67, 5.502, 23.09], [8.658, 3.587, 18.98], [5.751, 5.628, 17.408], [4.603, 8.951, 19.457], [2.038, 1.761, 12.388], [2.133, 7.238, 22.73], [5.597, 9.16, 17.244], [9.588, 9.061, 19.461], [4.793, 1.995, 21.629], [7.45, 5.19, 18.503], [6.231, 2.001, 23.152], [9.849, 1.967, 19.531], [3.512, 8.675, 17.277], [4.801, 8.989, 21.627], [0.608, 9.118, 17.925], [5.909, 10.745, 21.343], [1.941, 8.922, 19.459], [2.134, 3.742, 22.728], [5.915, 7.24, 21.329], [5.164, 3.64, 17.691], [0.877, 5.005, 17.672], [7.212, 0.444, 14.267], [1.736, 0.388, 17.788], [5.685, 3.277, 15.009], [7.14, 2.087, 19.783], [2.168, 3.328, 17.722], [1.437, 7.188, 17.633], [5.381, 6.874, 13.994], [9.336, 7.646, 17.351], [3.342, 3.392, 15.176], [8.969, 8.926, 15.85], [5.288, 0.568, 14.597], [0.792, 8.865, 15.774], [6.096, 8.861, 11.642], [3.496, 6.067, 14.461], [2.436, 1.849, 16.301], [7.725, 2.218, 14.978], [0.812, 10.455, 14.328]]}, "run_times": ["melt and quench of 2 cells with the learned potential PET-MAD, 64 runs (162 atoms): 1,986 to 4,595 s each on 4 vCPUs (AMD EPYC, Intel Xeon).", "r²SCAN relaxation, 125 runs (162 atoms): 136 to 668 s each on 16 vCPUs (AMD EPYC, Intel Xeon).", "HSE06 single point, 4 runs (162 atoms): 524 to 683 s each on 16 vCPUs (AMD EPYC)."]}